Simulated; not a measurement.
{"property": "the formation energy and dipole of a step, from a vicinal face", "crystal": "RuAl, in the B2 structure", "terrace": "Al-ended (100)", "step": "the step along [010]", "vicinal_face": "(401)", "PBEsol_sizes_ang": {"terraces' width": 11.91, "step's period": 2.98, "step's height": 2.98}, "series": ["The step along [010] on Al-ended RuAl(100), by the terraces' width", "The step along [010] between Al-ended (100) terraces, on the (401) faces of B2 crystals, by the crystal"], "method": "Plane-wave PAW DFT in VASP 6.6.1, in r²SCAN+rVV10, PBEsol, RPBE and LDA, with the datasets Al and Ru (made for PBE), a cutoff of 400 eV and 0.3 eV of first-order Methfessel–Paxton smearing, from which the energies are extrapolated to none. In rVV10, b is 11.95. PBEsol relaxed the atoms, keeping their symmetry, until no force passed 0.009 eV/Å, with rough real-space projectors and 20 k-points in the whole zone. Each method's energy is a single point on that structure, stretched to the method's own bulk lattice, on 110 k-points in PBEsol and as dense a mesh in the others. Each slab's energy includes a small correction for the truncation of its Ewald sum. The runs have no spin. There is no spin–orbit, zero-point or thermal term. No reconstruction was tried, though some real faces and edges have one.", "definitions": "A vicinal face is a regular staircase of terraces and steps, each one layer high. The step's energy is the face's energy less that of its terraces, for each period or length of step, so it includes the steps' interaction at this spacing. The terraces' part is read from a straight line through the energies of relaxed flat slabs of 3 to 9 layers, whose single points have 1444 k-points, at as many Ru atoms for the area projected on the terrace. That fit, and the mean that gives the terrace's work function, weight the thicker slabs more. The edge can end at different rows of atoms, and 2 such endings are given, from the lowest in PBEsol up. Each is the one that lacks fewest neighbours for its composition, of those in which each of the layer's planes ends in a whole row. Compositions that are off by 1.5 atoms or more in each period weren't tried, nor edges with a singly bonded atom. No edge with partly filled rows or swapped atoms was tried. An edge with more or less Al has an energy that depends on the chemical potentials. It's given midway between the limits that the pure elements set at 0 K, and at each limit, though other compounds may narrow that range. This terrace's planes have each element in turn, and a layer is one of each. Its surface energy is given at the midway potentials too, where its other ending may be the lower. The dipole is the fall in the work function from the flat terrace's, times the face's area for each period of step and the vacuum's permittivity, and is positive with its positive end outward. Each slab was cut from the bulk crystal with a centre of inversion, so that its two faces are alike, and no atom is held. Lengths are in Å, and atoms are listed from the outermost in. Neighbours are those within 3.09 Å as cut. An atom's move and the mean change in its distances to them are from the slab as cut. Its d centre is the mean energy of its filled d states, relative to the Fermi level.", "known_errors": "This method missed our check against 13 measured step energies, some of which are free energies at high temperature. r²SCAN+rVV10's median error was 17% (PBEsol 11%, LDA 14%, RPBE 41%), within our mark of 20%, but only 61% of clearly different pairs came in the right order, where we asked for 80%. Its eight values on Cu, Ag, Pt and Pb were all within 20%, and two on TiN(100) within 31%. On Nb(110) it was five times the measured value, whose surface probably held oxygen. Its dipoles were 28% under the measured one on Cu(111), and 76% under on Pt(111). In PBEsol tests, steps' energies on Cu(111), Cu(100), Ru(0001), Mo(110) and Ir(111) stayed within ±1.5% in slabs 16 to 24 Å thick. Al's were up to 17% higher at 18 Å than at 24 Å with a denser k-mesh and wider smearing, and their dipoles were up to 3.5 times as large, or of the other sign. From 24 to 36 Å, four of Al's then stayed within ±3%, though their dipoles still moved by 10 to 28%. One on Ir(110) varied by ±9% from 18 to 30 Å, one on Pb(100) by ±10% from 18 to 24 Å, and one on Pb(111) by ±13% from 18 to 36 Å. On wide terraces of Cu and Ag, a k-mesh 1.7 times as dense each way moved them by 1 to 3%. Relaxing in each method moved those on Cu, Ru, Mo and TiN(100) by at most 0.5%. None of 13 steps found a lower structure when shaken in a cell twice as long.", "endings": [{"ending": "the first, in which the atom with fewest neighbours is Al, with 6, and each period has 0.5 more Al atoms than the crystal and its terraces would have", "step_energy_meV_per_period": {"r²SCAN+rVV10": 1045, "PBEsol": 958, "RPBE": 885, "LDA": 946}, "step_energy_meV_per_ang": {"r²SCAN+rVV10": 350.6, "PBEsol": 321.6, "RPBE": 293.0, "LDA": 319.4}, "agreement": "The methods agree on its sign, and their range is 17% of their mean.", "step_energy_at_the_Ru-rich_limit_meV_per_period": {"r²SCAN+rVV10": 1395, "PBEsol": 1265, "RPBE": 1200, "LDA": 1260}, "step_energy_at_the_Al-rich_limit_meV_per_period": {"r²SCAN+rVV10": 695, "PBEsol": 651, "RPBE": 570, "LDA": 632}, "changes_in_PBEsol's_energy_per_period_in_numerical_checks": {"a slab about 13 Å thick in place of 18": "+10 meV (1%)", "a k-mesh about 1.25 times as coarse each way": "-6 meV (1%)", "the two flat slabs of the nearest thicknesses in place of the line through all": "+10 meV (1%)"}, "trial_with_spin": "In r²SCAN+rVV10, on the relaxation's k-mesh and begun with 1 μB on each transition-metal atom, the thinner slab kept no moment over 0.05 μB.", "vicinal_face's_surface_energy_J_per_m2": {"r²SCAN+rVV10": 1.94, "PBEsol": 1.754, "RPBE": 1.486, "LDA": 1.773}, "vicinal_face's_work_function_eV": {"PBEsol": 3.69, "RPBE": 3.59, "LDA": 3.81}, "step_dipole_debye_per_period": {"PBEsol": -0.45, "RPBE": -0.473, "LDA": -0.446}, "left_out": "That work function and the dipole aren't given in r²SCAN+rVV10, where the runs met their tolerance on the energy before the densities had settled enough for those.", "change_in_PBEsol's_dipole_on_the_thinner_slab": "-0.008 debye (2%)", "in_PBEsol": {"missing_neighbours_per_period_beyond_the_terraces'": 6.0, "fall_in_the_step's_energy_by_relaxation_meV_per_period": -107, "slab": {"face": "(401)", "atoms": {"Al": 27, "Ru": 22}, "thickness_in_the_terrace's_layers": 5.5, "cell_ang": [[2.978, 0.0, 0.0], [0.0, 12.277, 0.0], [0.0, 0.0, 30.8]], "upper_face's_atoms_that_lack_neighbours": ["Al at 1.49 6.99 24.65; 6 neighbours; moved by +0.00 +0.13 -0.14; bonds -2.0%", "Al at 1.49 4.06 23.89; 9 neighbours; moved by +0.00 +0.08 -0.17; bonds -2.4%", "Al at 1.49 1.13 23.17; 9 neighbours; moved by +0.00 +0.05 -0.17; bonds -2.5%", "Ru at 0.00 5.85 23.07; 12 neighbours; moved by +0.00 +0.08 +0.09; bonds -0.5%; d centre -2.50 eV", "Al at 1.49 10.47 22.45; 9 neighbours; moved by +0.00 +0.00 -0.17; bonds -2.5%", "Ru at 0.00 2.90 22.33; 13 neighbours; moved by +0.00 +0.01 +0.07; bonds -0.6%; d centre -2.43 eV", "Al at 1.49 7.57 21.84; 12 neighbours; moved by +0.00 -0.02 -0.06; bonds -1.1%", "Ru at 0.00 -0.02 21.61; 13 neighbours; moved by +0.00 -0.02 +0.07; bonds -0.6%; d centre -2.39 eV", "Ru at 0.00 9.36 20.84; 13 neighbours; moved by +0.00 -0.03 +0.02; bonds -0.6%; d centre -2.30 eV"]}}}, {"ending": "the second, in which the atom with fewest neighbours is Al, with 8, and each period has 0.5 fewer Al atoms than the crystal and its terraces would have", "step_energy_meV_per_period": {"r²SCAN+rVV10": 1202, "PBEsol": 1153, "RPBE": 956, "LDA": 1197}, "step_energy_meV_per_ang": {"r²SCAN+rVV10": 403.3, "PBEsol": 387.4, "RPBE": 316.5, "LDA": 404.1}, "agreement": "The methods agree on its sign, and their range is 22% of their mean.", "step_energy_at_the_Ru-rich_limit_meV_per_period": {"r²SCAN+rVV10": 852, "PBEsol": 846, "RPBE": 641, "LDA": 883}, "step_energy_at_the_Al-rich_limit_meV_per_period": {"r²SCAN+rVV10": 1552, "PBEsol": 1461, "RPBE": 1271, "LDA": 1511}, "changes_in_PBEsol's_energy_per_period_in_numerical_checks": {"a slab about 13 Å thick in place of 18": "-30 meV (3%)", "a k-mesh about 1.25 times as coarse each way": "-7 meV (1%)", "the two flat slabs of the nearest thicknesses in place of the line through all": "+4 meV (0%)"}, "trial_with_spin": "In r²SCAN+rVV10, on the relaxation's k-mesh and begun with 1 μB on each transition-metal atom, the thinner slab kept up to 0.08 μB on an atom, and changed in energy by +0 meV for each period of step, with its terrace and all that lies beneath.", "vicinal_face's_surface_energy_J_per_m2": {"r²SCAN+rVV10": 2.009, "PBEsol": 1.84, "RPBE": 1.516, "LDA": 1.884}, "vicinal_face's_work_function_eV": {"PBEsol": 3.87, "RPBE": 3.72, "LDA": 4.01}, "step_dipole_debye_per_period": {"PBEsol": -0.622, "RPBE": -0.601, "LDA": -0.64}, "left_out": "That work function and the dipole aren't given in r²SCAN+rVV10, where the runs met their tolerance on the energy before the densities had settled enough for those.", "change_in_PBEsol's_dipole_on_the_thinner_slab": "+0.002 debye (0%)", "in_PBEsol": {"missing_neighbours_per_period_beyond_the_terraces'": 2.0, "fall_in_the_step's_energy_by_relaxation_meV_per_period": -230, "slab": {"face": "(401)", "atoms": {"Al": 26, "Ru": 23}, "thickness_in_the_terrace's_layers": 5.8, "cell_ang": [[2.978, 0.0, 0.0], [0.0, 12.277, 0.0], [0.0, 0.0, 30.1]], "upper_face's_atoms_that_lack_neighbours": ["Al at 1.49 5.59 23.93; 8 neighbours; moved by +0.00 +0.17 -0.15; bonds -2.3%", "Al at 1.49 2.61 23.20; 9 neighbours; moved by +0.00 +0.08 -0.16; bonds -2.3%", "Ru at 0.00 7.28 22.95; 10 neighbours; moved by +0.00 +0.06 -0.04; bonds -1.5%; d centre -1.96 eV", "Al at 1.49 11.94 22.46; 9 neighbours; moved by +0.00 +0.03 -0.18; bonds -2.6%", "Ru at 0.00 4.36 22.34; 13 neighbours; moved by +0.00 +0.03 +0.07; bonds -0.6%; d centre -2.37 eV", "Al at 1.49 9.00 21.89; 11 neighbours; moved by +0.00 -0.02 -0.02; bonds -0.9%", "Ru at 0.00 1.44 21.64; 13 neighbours; moved by +0.00 -0.01 +0.09; bonds -0.6%; d centre -2.40 eV", "Ru at 0.00 10.79 20.88; 13 neighbours; moved by +0.00 -0.04 +0.06; bonds -0.4%; d centre -2.30 eV"]}}}], "terrace's_surface_energy_J_per_m2": {"r²SCAN+rVV10": 1.529, "PBEsol": 1.375, "RPBE": 1.143, "LDA": 1.396}, "terrace's_work_function_eV": {"r²SCAN+rVV10": 3.24, "PBEsol": 3.23, "RPBE": 3.12, "LDA": 3.34}, "crystal's_formation_energy_eV_per_formula_unit": {"r²SCAN+rVV10": -1.4, "PBEsol": -1.23, "RPBE": -1.26, "LDA": -1.26}, "bulk_lattices_ang": {"r²SCAN+rVV10": {"a": 2.981}, "PBEsol": {"a": 2.978}, "RPBE": {"a": 3.02}, "LDA": {"a": 2.961}}, "run_times": ["r²SCAN+rVV10 fit of a bulk lattice, in VASP, 3 runs (1 to 2 atoms): 104 to 517 s each on 16 vCPUs (AMD EPYC).", "PBEsol fit of a bulk lattice, in VASP, 3 runs (1 to 2 atoms): 15 to 189 s each on 16 vCPUs (AMD EPYC).", "RPBE fit of a bulk lattice, in VASP, 3 runs (1 to 2 atoms): 18 to 158 s each on 16 vCPUs (AMD EPYC, Intel Xeon).", "LDA fit of a bulk lattice, in VASP, 3 runs (1 to 2 atoms): 18 to 156 s each on 16 vCPUs (AMD EPYC).", "PBEsol relaxation of a slab, in VASP, 4 runs (35 to 49 atoms): 277 to 879 s each on 32 vCPUs (AMD EPYC, Intel Xeon).", "r²SCAN+rVV10 single point of a slab, in VASP, 5 runs (35 to 49 atoms): 140 to 1,818 s each on 32 vCPUs (AMD EPYC, Intel Xeon).", "PBEsol relaxation of a slab, in VASP, 7 runs (7 to 19 atoms): 110 to 698 s each on 16 vCPUs (AMD EPYC, Intel Xeon).", "r²SCAN+rVV10 single point of a slab, in VASP, 12 runs (7 to 19 atoms): 199 to 2,572 s each on 16 vCPUs (AMD EPYC, Intel Xeon).", "PBEsol single point of a slab, in VASP, 6 runs (35 to 49 atoms): 356 to 959 s each on 32 vCPUs (AMD EPYC, Intel Xeon).", "PBEsol single point of a slab, in VASP, 7 runs (7 to 19 atoms): 81 to 1,022 s each on 16 vCPUs (AMD EPYC).", "RPBE single point of a slab, in VASP, 2 runs (49 atoms): 955 to 1,077 s each on 32 vCPUs (AMD EPYC).", "RPBE single point of a slab, in VASP, 7 runs (7 to 19 atoms): 91 to 692 s each on 16 vCPUs (AMD EPYC).", "LDA single point of a slab, in VASP, 2 runs (49 atoms): 616 to 721 s each on 32 vCPUs (Intel Xeon).", "LDA single point of a slab, in VASP, 7 runs (7 to 19 atoms): 93 to 705 s each on 16 vCPUs (AMD EPYC, Intel Xeon)."]}